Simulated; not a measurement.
{"molecule": "AlMe(OtBu)", "what": "The cross section and rate for the ionisation of (tert-butoxo)(methyl)aluminium by electrons, with its polarisability, in the gas", "formula": "C5H12AlO", "ligands": {"Me": "methyl", "OtBu": "tert-butoxo"}, "about": "Each species is calculated as one molecule in vacuum, in its lowest form found. Molecules are chosen to fill series, and some have never been made.", "series": ["The ions of MMe(OtBu), in the gas", "The ions of Al(OtBu)X, in the gas", "The ions of AlMeX, in the gas"], "method": {"structure": "The lowest form found of the neutral, a doublet, from starts that the learned potential OrbMol-v2 proposed. It was relaxed in ωB97X-D3(BJ), in PySCF.", "cross_section": "The binary-encounter-Bethe (BEB) model of Kim and Rudd (Phys. Rev. A 50, 3954), a formula with no fitted constant, on the binding and kinetic energies of Hartree–Fock orbitals from PySCF 2.15.1. Those are in def2-TZVP. The level with the largest share (97%) of the orbital that ωB97X-D3(BJ)'s ion lacks is moved to ωB97M-V's vertical ionisation energy, as is any that lies above that, and the others keep Hartree–Fock's energies, which are often too deep. The rates depend strongly on those levels, so they're rougher than the peak. It's the total over all the ions that a collision gives, but leaves out excitation followed by autoionisation. Orbitals of like energies are listed together. Atoms beyond Ne have that basis uncontracted, and SBKJC core potentials, after Huo and Kim (Chem. Phys. Lett. 319, 576). Ionisation from those cores is left out.", "on_G₀W₀'s_levels": "The same sum, on ωB97X-D3(BJ)'s orbitals in that basis, with their binding energies from PySCF's G₀W₀ (density-fitted, by analytic continuation), and with no level moved. Each estimates a band of the photoelectron spectrum, without spin–orbit coupling, though beyond about 20 eV a real band often breaks up into satellites. Levels that DFT puts deeper than 40 eV only keep DFT's energies, and are marked so. A level's make-up is Löwdin's, in the free atoms' orbitals. Each spin has levels of its own, which only roughly stand for the ion's multiplets.", "dipole_and_polarisability": "ωB97M-V without its VV10 term, in PySCF, with all electrons in x2c-TZVPPall and diffuse functions. The polarisability is the electronic part alone, from the dipole in small static fields."}, "checks_against_measurements": ["On 13 measured peak cross sections of main-group molecules (etchants, CO2 and halides of Si, Ga, Ge and Sn), BEB on Hartree–Fock's levels is off by a mean of 1.54 Å² (20.6%), and it misses the limits that were set beforehand (20% in values, 50% in their differences, and 85% of those with the right sign). Its mean signed error is -9.8%, and its largest is 3.71 Å². Its differences between related molecules are 38% off, and 10 of the 11 that are clearly not zero have the right sign. On those 13, BEB on G₀W₀'s levels is off by 22.7%, and misses the limits too. On 7 more (alcohols, oxides of nitrogen and C2H2), which are too few to judge, the two are off by 12.5% and 20.6%, or 16.1% and 19.5% with a rough value for SiMe4.", "The rates, and the cross sections away from the peak, aren't checked.", "On 240 measured photoelectron bands up to 20 eV, of 50 small closed-shell molecules with no metal (matched in order), G₀W₀ is off by a mean of 0.24 eV (1.6%) and at most 1.0 eV, which passes the limit of 3% that was set beforehand. On 58 measured first bands of closed shells, many with heavy atoms, G₀W₀ is off by a mean of 0.15 eV (1.3%) and at most 0.5 eV, which passes the limit of 3% that was set beforehand. Radicals' aren't checked.", "On 16 measured polarisabilities (of hydrides, halides, three metallocenes and OsO4), ωB97M-V is off by a mean of 0.31 Å³ (3.6%), which passes the limit of 6% that was set beforehand, as do its trends. It had no case like this one, so this counts as unchecked."], "vertical_ionisation_energy_eV": {"ωB97M-V": 6.92, "PBE0-D3(BJ)": 7.09, "r²SCAN-D4": 7.08, "B2GP-PLYP-D3(BJ)": 6.99, "CCSD(T)": 7.03}, "Hartree–Fock_orbitals_[binding_eV,kinetic_eV,electrons]": [[7.9, 17.9, 1, "moved to the ionisation energy"], [11.3, 28.2, 1], [11.6, 47.6, 3], [11.9, 43.0, 1], [12.5, 27.9, 1], [13.5, 37.0, 4], [13.9, 28.4, 2], [14.3, 31.9, 2], [14.6, 25.7, 4], [15.1, 29.4, 4], [16.7, 30.7, 4], [17.4, 34.5, 2], [20.6, 42.4, 2], [24.8, 32.0, 2], [25.4, 34.8, 4], [28.6, 41.2, 2], [35.8, 67.2, 2], [305.4, 435.9, 10], [558.3, 794.4, 2]], "BEB_cross_section_Å²": {"8 eV": 0.245, "10 eV": 0.684, "12 eV": 1.12, "15 eV": 2.54, "20 eV": 6.51, "30 eV": 12.3, "50 eV": 17.0, "70 eV": 18.0, "100 eV": 17.5, "200 eV": 13.8, "500 eV": 8.05, "1000 eV": 4.87}, "its_peak": {"eV": 74, "Å²": 18.0}, "BEB_rate_coefficient_for_Maxwellian_electrons_m³_per_s": {"kT = 2 eV": {"value": 8.3e-16, "with_the_methods'_highest_and_lowest_ionisation_energies": [7.6e-16, 8.3e-16]}, "kT = 3 eV": {"value": 4.7e-15, "with_the_methods'_highest_and_lowest_ionisation_energies": [4.4e-15, 4.7e-15]}, "kT = 5 eV": {"value": 2.5e-14, "with_the_methods'_highest_and_lowest_ionisation_energies": [2.5e-14, 2.5e-14]}, "kT = 10 eV": {"value": 1.3e-13, "with_the_methods'_highest_and_lowest_ionisation_energies": [1.2e-13, 1.3e-13]}}, "on_G₀W₀'s_levels": {"G₀W₀_levels_[binding_eV,kinetic_eV,electrons,make-up]": [[7.4, 20.4, 1, "34% Al 3p, 34% Al 3s"], [10.3, 51.4, 3, "55% O 2p, 30% C 2p"], [10.7, 48.0, 1, "43% O 2p, 40% C 2p"], [11.0, 29.2, 1, "59% C 2p"], [11.7, 28.9, 1, "57% C 2p"], [12.5, 36.4, 4, "53% C 2p, 29% H 1s"], [13.2, 29.1, 2, "57% C 2p, 42% H 1s"], [13.5, 32.6, 2, "51% C 2p, 30% H 1s"], [13.9, 25.9, 4, "58% C 2p, 37% H 1s"], [14.1, 29.2, 4, "55% C 2p, 32% H 1s"], [15.4, 29.8, 4, "62% C 2p, 22% H 1s"], [16.1, 34.3, 2, "53% C 2p"], [18.6, 43.9, 2, "26% O 2p, 22% C 2s"], [21.9, 32.8, 2, "52% C 2s, 38% H 1s"], [22.4, 35.6, 4, "47% C 2s, 32% H 1s"], [24.8, 43.1, 2, "51% C 2s"], [30.1, 66.6, 2, "60% O 2s"], [279.5, 435.5, 10, "99% C 1s", "DFT's"], [522.1, 793.8, 2, "100% O 1s", "DFT's"]], "BEB_cross_section_Å²": {"8 eV": 0.108, "10 eV": 0.468, "12 eV": 1.13, "15 eV": 3.15, "20 eV": 7.76, "30 eV": 14.2, "50 eV": 19.2, "70 eV": 20.1, "100 eV": 19.4, "200 eV": 15.2, "500 eV": 8.81, "1000 eV": 5.32}, "its_peak": {"eV": 71, "Å²": 20.1}, "BEB_rate_coefficient_for_Maxwellian_electrons_m³_per_s": {"kT = 2 eV": 7.4e-16, "kT = 3 eV": 4.9e-15, "kT = 5 eV": 2.9e-14, "kT = 10 eV": 1.4e-13}, "agreement": "Its first level, at 7.39 eV, is 7% above ωB97M-V's vertical ionisation energy. Its peak is 12% above that on Hartree–Fock's levels, and its rate at kT = 3 eV is 5% above theirs."}, "in_ωB97M-V": {"dipole_moment_D": 0.73, "mean_polarisability_Å³": 16.0}, "atoms_in_ωB97X-D3(BJ)_Å": "Al 0.000 0.000 0.000; C 1.638 1.037 0.325; H 2.370 0.816 -0.471; H 2.104 0.830 1.300; H 1.401 2.113 0.270; C -3.109 0.207 -1.510; C -1.830 -0.170 -2.265; C -1.783 0.536 -3.623; C -1.744 -1.689 -2.449; O -0.702 0.276 -1.523; H -4.007 -0.089 -2.075; H -3.144 1.295 -1.345; H -3.137 -0.296 -0.529; H -2.634 0.236 -4.255; H -0.848 0.285 -4.147; H -1.816 1.627 -3.483; H -2.584 -2.065 -3.054; H -0.803 -1.956 -2.955; H -1.770 -2.196 -1.470", "run_times": ["ωB97X-D3(BJ) relaxations of a neutral species, with its vibrations, and its single points in four functionals and with spin–orbit coupling, and its ions at that structure, its Hartree–Fock orbitals and its dipole in small fields, in PySCF (19 atoms): 757 s on 8 vCPUs (AMD EPYC).", "ωB97X-D3(BJ) single points of a neutral and its cation, with the neutral's Hartree–Fock orbitals and G0W0 levels, in PySCF (19 atoms): 224 s on 8 vCPUs (AMD EPYC)."]}